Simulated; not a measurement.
{"formula": "SiC", "space_group": "P6_3mc", "property": "a dopant's or impurity's charge states, levels and formation energy", "of": {"defect": "S on C's site", "site": ["C", "2b", "1/3", "2/3", 0.4381]}, "series": ["Guests on C's site in SiC (P6_3mc)", "S on C's site in different crystals"], "results": {"r²SCAN": {"method": {"name": "r²SCAN supercell at one k-point, searched from several starting structures in PBEsol, corrected for its size, and set against HSE06's band edges, with the energies of the states that are stable or nearly so from a larger supercell of 184 atoms", "program": "VASP 6.6.1 for the supercells and the alignment of the band edges, and our DFT code for the host's permittivities, gap in HSE06 and competing phases, with our own scripts for the search, the relaxations and the size correction", "known_error": "As it's run here, against 16 measured levels of s and p elements on a site (12 in Si or Ge), this method was 0.09 eV off on average, or 7% of the gap (34% at worst), where guessing mid-gap is 31% off. That passed our mark. It gave no value for 2 more. The tests of the method as it's run here weren't blind: the calculation, and our rules for which values count, were refined after results on those cases had been seen, though nothing was fitted to them. Formation energies were checked only for 8 interstitial 3d metals in Si, and were 0.43 eV (16%) from measured ones on average, and mostly too low.", "formation_energies": "They are VASP's, all lowered by 0.06 eV, which is our DFT code's difference from it on single points at a charge of +2, each with its own elements. That is because VASP's PAW files here are lighter."}, "values": {"host_band_gap_in_HSE06_eV": 3.14, "stable_charges": null, "transition_levels": [{"charges": "+2/+1", "above_valence_band_eV": null, "below_conduction_band_eV": null}], "formation_energy_with_fermi_level_at_valence_band_top_eV": {"+2": -0.71, "+1": null}, "formation_energy_with_fermi_level_in_mid_gap_eV": 2.43, "growth_for_these_energies": {"favours_the_defect": "most", "chemical_potentials_from_elements_at_0_K_eV": {"S": -1.14, "C": -0.59}, "in_equilibrium_with": ["elemental Si", "solid SiS₂ from the Materials Project"]}}, "bader_charges": {"method": "Bader's partition of r²SCAN's density in our DFT code, on VASP's structures and spins, in units of e. They are usually much smaller than formal charges.", "by_the_cell's_charge": {"+2": {"guest": -1.66, "atom_that_it_replaces": -2.89, "nearest_neighbours": [{"element": "Si", "count": 4, "mean_charge": 2.88, "in_the_perfect_crystal": 2.89}]}, "0": {"guest": -1.61, "atom_that_it_replaces": -2.89, "nearest_neighbours": [{"element": "Si", "count": 4, "mean_charge": 2.7, "in_the_perfect_crystal": 2.89}]}}}, "second_code": {"method": "Our DFT code repeated the stable states in r²SCAN as single points on VASP's structures and spins, with its own PAW files and its own energies of the elements. It then searched each for a lower electronic state, with the spin free and the atoms held. The structures, the band edges, any change in a larger supercell and any hydrogen-like estimate are taken from the first calculation, so those aren't checked.", "formation_energy_from_the_elements_in_mid_gap": {"VASP_eV": 1.94, "dft_eV": 1.88, "difference_as_percent": -3.1}, "search_by_charge": {"+2": "It found no state more than 0.05 eV lower.", "0": "It found no state more than 0.05 eV lower."}}}, "HSE06": {"method": {"name": "HSE06 supercell at one k-point, with the atoms relaxed from where r²SCAN left them after a search in PBEsol, and corrected for its size, with r²SCAN's changes of energy in a larger supercell of 184 atoms", "program": "Our DFT code, after the semilocal runs in VASP 6.6.1, with our own scripts for the search, the relaxations and the size correction", "known_error": "As it's run here, against 18 measured levels of s and p elements on a site (13 in Si or Ge), this method was 0.08 eV off on average, or 9% of the gap (36% at worst), and mostly too high, where guessing mid-gap is 32% off. That passed our mark. The tests of the method as it's run here weren't blind: the calculation, and our rules for which values count, were refined after results on those cases had been seen, though nothing was fitted to them."}, "values": {"host_band_gap_eV": 3.14, "stable_charges": null, "transition_levels": [{"charges": "+2/0", "above_valence_band_eV": null, "below_conduction_band_eV": null}]}}, "DD-RSH-CAM": {"method": {"name": "DD-RSH-CAM supercell at one k-point, with the atoms relaxed from where r²SCAN left them after a search in PBEsol, and corrected for its size, with r²SCAN's changes of energy in a larger supercell of 184 atoms", "program": "Our DFT code, after the semilocal runs in VASP 6.6.1, with our own scripts for the search, the relaxations and the size correction", "known_error": "As it's run here, against 16 measured levels of s and p elements on a site (13 in Si or Ge), this method was 0.10 eV off on average, or 10% of the gap (42% at worst), and mostly too high, where guessing mid-gap is 31% off. That passed our mark. It gave no value for 2 more. The tests of the method as it's run here weren't blind: the calculation, and our rules for which values count, were refined after results on those cases had been seen, though nothing was fitted to them."}, "values": {"host_band_gap_eV": 3.34, "stable_charges": null, "transition_levels": [{"charges": "+2/0", "above_valence_band_eV": null, "below_conduction_band_eV": null}]}}}, "agreement": "No functional gave this defect settled charges or levels, so there are none to compare.", "formation_energy_from_the_elements_in_mid_gap": {"about": "The guest comes from its element at 0 K, and any atom that it replaces returns to its own, so no compound limits their chemical potentials. The Fermi level is in the middle of HSE06's gap, and each method has its own lowest charge there. The elements have r²SCAN's structures and magnetic orders in each method, but for weak moments and moves worth under 0.05 eV, and any change that r²SCAN found in a larger supercell is added in each. Unless it's noted otherwise, the r²SCAN and rev-vdW-DF2 values are VASP's, shifted by our DFT code's difference from it on single points in r²SCAN. The HSE06 value comes from the same code and supercells as its levels, with no dispersion forces. The rev-vdW-DF2 value comes from single points in VASP on r²SCAN's structures and spins, at each charge within 0.5 eV of the lowest in r²SCAN. HSE06's and rev-vdW-DF2's formation energies haven't been checked against measurements.", "r²SCAN": {"program": "VASP, shifted towards our DFT code", "charge": 2, "energy_eV": 1.88}, "HSE06": {"program": "our DFT code", "charge": 2, "energy_eV": 1.93, "by_charge_with_fermi_level_at_valence_band_top_eV": {"+2": -1.21}}, "rev-vdW-DF2": {"program": "VASP, shifted towards our DFT code", "charge": 2, "energy_eV": 1.99}, "agreement": {"on_the_sign": "they agree", "spread_eV": 0.11, "spread_as_percent_of_the_mean_size": 6}}, "explaining_quantities": {"about": "These are for the first supercell, and the charges that came out stable, except those whose energy is only an estimate. Each functional relaxes from the last one's structure, and stops once it's predicted to gain under 8 meV more (16 in r²SCAN, after its first step), so distances may be a few hundredths of an Å off its own minimum, or still the last one's. One k-point can split bonds that should be equal, by as much as 6% for a soft centre in a narrow gap, and so a splitting of that size doesn't show a real distortion. A guest's move off its site may be false too. Orbitals are Kohn–Sham ones at the supercell's one k-point, which misses the band edges, and count from that functional's own valence-band top with no correction for the cell's charge, so they aren't transition levels. The nearest atoms needn't all be bonded.", "host_band_edges_on_r²SCAN's_structure_with_the_mean_potentials_aligned": {"r²SCAN": {"valence_band_top_eV": 0.0, "conduction_band_bottom_eV": 2.61}, "HSE06": {"valence_band_top_eV": -0.48, "conduction_band_bottom_eV": 2.66}}, "host_static_permittivity_in_r²SCAN_principal_values": [9.8, 9.8, 10.4], "r²SCAN": {"moments_and_shares": "within VASP's atomic spheres", "nearest_atoms_of_the_replaced_atom_Å": {"Si": [1.88, 1.88, 1.88, 1.89]}, "by_charge": {"+2": {"is_settled": false, "no_atom_moved_in_this_functional": true, "nearest_atoms_Å": {"Si": [2.18, 2.18, 2.18, 2.19]}, "guest_off_its_site_Å": 0.0, "largest_move_of_a_host_atom_Å": 0.3, "the_cell's_moment_μB": 0, "highest_filled_orbital": {"eV": -0.27, "percent_on_the_guest": 1}, "lowest_empty_orbital": {"eV": 2.58, "percent_on_the_guest": 4}}, "0": {"is_settled": false, "nearest_atoms_Å": {"Si": [2.16, 2.17, 2.17, 2.46]}, "guest_off_its_site_Å": 0.08, "largest_move_of_a_host_atom_Å": 0.65, "the_cell's_moment_μB": 0, "highest_filled_orbital": {"eV": 1.94, "percent_on_the_guest": 3}, "lowest_empty_orbital": {"eV": 2.92, "percent_on_the_guest": 2}}}}, "HSE06": {"moments_and_shares": "Hirshfeld's and Voronoi's, in our DFT code", "nearest_atoms_of_the_replaced_atom_Å": {"Si": [1.88, 1.88, 1.88, 1.89]}, "by_charge": {"+2": {"is_settled": false, "no_atom_moved_in_this_functional": true, "nearest_atoms_Å": {"Si": [2.18, 2.18, 2.18, 2.19]}, "guest_off_its_site_Å": 0.0, "largest_move_of_a_host_atom_Å": 0.3, "the_cell's_moment_μB": 0, "highest_filled_orbital": {"eV": -0.28, "percent_on_the_guest": 1}, "lowest_empty_orbital": {"eV": 3.12, "percent_on_the_guest": 3}}, "0": {"is_settled": false, "nearest_atoms_Å": {"Si": [2.16, 2.17, 2.17, 2.48]}, "guest_off_its_site_Å": 0.07, "largest_move_of_a_host_atom_Å": 0.66, "the_cell's_moment_μB": 0, "highest_filled_orbital": {"eV": 2.23, "percent_on_the_guest": 2}, "lowest_empty_orbital": {"eV": 3.46, "percent_on_the_guest": 2}}}}, "DD-RSH-CAM": {"moments_and_shares": "Hirshfeld's and Voronoi's, in our DFT code", "nearest_atoms_of_the_replaced_atom_Å": {"Si": [1.88, 1.88, 1.88, 1.89]}, "by_charge": {"+2": {"is_settled": false, "no_atom_moved_in_this_functional": true, "nearest_atoms_Å": {"Si": [2.18, 2.18, 2.18, 2.19]}, "guest_off_its_site_Å": 0.0, "largest_move_of_a_host_atom_Å": 0.3, "the_cell's_moment_μB": 0, "highest_filled_orbital": {"eV": -0.28, "percent_on_the_guest": 1}, "lowest_empty_orbital": {"eV": 3.34, "percent_on_the_guest": 3}}, "0": {"is_settled": false, "nearest_atoms_Å": {"Si": [2.16, 2.17, 2.17, 2.46]}, "guest_off_its_site_Å": 0.07, "largest_move_of_a_host_atom_Å": 0.65, "the_cell's_moment_μB": 0, "highest_filled_orbital": {"eV": 2.24, "percent_on_the_guest": 2}, "lowest_empty_orbital": {"eV": 3.68, "percent_on_the_guest": 2}}}}}, "structure": {"host": {"relaxed_in": "r²SCAN", "relaxed_by": "our DFT code", "cell": {"a": 3.078, "c": 10.077}, "sites": [["Si", "2a", 0, 0, 0], ["Si", "2b", "1/3", "2/3", 0.2501], ["C", "2a", 0, 0, 0.1874], ["C", "2b", "1/3", "2/3", 0.4381]], "starting_structure": "a calculated one from the Alexandria database"}, "defect_in_r²SCAN": {"supercell_vectors_Å": [[0.0, 0.0, 10.077], [9.233, 5.331, 0.0], [0.0, 10.662, 0.0]], "the_16_nearest_atoms_from_the_guest_by_charge_Å": {"+2, not settled": [["Si", 1.78, 1.03, 0.73], ["Si", -1.78, 1.03, 0.73], ["Si", 0.0, -2.06, 0.73], ["Si", 0.0, 0.0, -2.19], ["C", 1.55, 2.69, 0.0], ["C", 3.11, 0.0, 0.0], ["C", 1.55, -2.69, 0.0], ["C", -1.56, 2.69, 0.0], ["C", -1.56, -2.69, 0.0], ["C", -3.11, 0.0, 0.0], ["C", 1.55, 0.9, 2.55], ["C", -1.55, 0.9, 2.55], ["C", 0.0, -1.79, 2.55], ["C", 1.56, 0.9, -2.55], ["C", 0.0, -1.8, -2.55], ["C", -1.56, 0.9, -2.55]], "0, not settled": [["Si", 0.06, -2.05, 0.68], ["Si", 0.06, -0.04, -2.17], ["Si", 1.81, 0.98, 0.68], ["Si", -2.01, 1.16, 0.82], ["C", -1.45, 0.83, 2.55], ["C", -3.05, -0.08, -0.06], ["C", -1.46, 2.69, -0.07], ["C", 1.62, 0.86, 2.5], ["C", 0.06, -1.84, 2.5], ["C", -1.49, 0.86, -2.59], ["C", -1.49, -2.74, -0.03], ["C", 1.63, 2.66, -0.03], ["C", 0.06, -1.83, -2.58], ["C", 1.62, 0.86, -2.58], ["C", 3.17, -0.03, -0.03], ["C", 1.61, -2.73, -0.03]]}}}, "notes": {"on all the methods": ["Charges from +2 to 0 were calculated, in a supercell of 96 atoms whose images lie 10.1 Å apart. There, at one mean-value k-point, away from Γ, VASP relaxed 36 defect structures with PBEsol, and then, with r²SCAN, the best at each charge that the defect held. A relaxation stops, often at its first step in the second functional, once it is predicted to gain under 4 meV more in the first or 8 meV in the second (16 after its first step), and that gain is counted. One that runs out of steps may have up to 50 meV left. The size correction (after Kumagai and Oba) uses a static permittivity of 9.8 to 10.4 by axis. Of the structures in PBEsol, 12 began from random distortions on the reported site, at charges of +2, +1 and 0. Where PBEsol left other forms near the best there, the lowest few were relaxed in r²SCAN too. That stage, with its finds carried to nearby charges, lowered the first supercell's own state by 0.25 eV at 0. Each of two sites of C had its own search through the charges. The numbers here are for the site C2, on which the defect costs least in PBEsol at a charge of +2.", "No run was made at a negative charge, since the search stops where PBEsol shows no level of the defect's own for more electrons, so such a state isn't ruled out.", "The levels on the other site are only for information, and are from r²SCAN's energies in the first supercell, counted from HSE06's valence-band top. On C1 it costs 0.04 eV more in mid-gap, and has (+2/+1) at 2.59 eV; (+1/0) at 3.00 eV.", "Only the nearest neighbours are listed, so longer bonds may be left out.", "An element's sites are numbered in the order in which the structure lists them.", "Every value leaves out spin–orbit coupling, which in r²SCAN hardly changes the host's gap.", "The host was relaxed with its symmetry kept. On a coarser k-mesh that both codes took, VASP's gap with the supercell's PAW files differs from our DFT code's in HSE06 by +0.004 eV (+0.1%), and in DD-RSH-CAM by +0.027 eV (+0.8%).", "DD-RSH-CAM's share of exact exchange comes from the electronic permittivity in r²SCAN, and wasn't made self-consistent. Fitted to the screening in the random-phase approximation on r²SCAN's bands, its inverse range is 1.45 Å⁻¹.", "The search can still miss a lower structure. In 91 settled defects of a random sample, twelve further random starting structures at each charge that they held lowered the least energy at some Fermi level by over 0.1 eV in 11, in r²SCAN's first supercell. The median of those falls was 0.4 eV (17% of the gap), and the largest 1.9 eV. Counting unstable charges too, 27 of 424 states fell by over 0.1 eV. This record's values include no such further random structures.", "At a charge of 0, the stage with random starts replaced the search's earlier state, for a gain of under 0.5 eV. That earlier state didn't go on to any larger supercell or hybrid, where it could be the lower. ", "To scale any error here, 0.1 eV is 3.2% of this crystal's gap in HSE06. The tests and other runs of ours that the methods' notes cite mostly used earlier builds of the programs."], "on r²SCAN": ["Aligned by the mean electrostatic potential, HSE06's valence-band top lies 0.48 eV below r²SCAN's, and its conduction-band bottom 0.05 eV above r²SCAN's, whose gap is 2.61 eV with the supercell's settings. Unless it is said below, a deep level stays put while those edges move, so its depth changes by that edge's shift.", "With r²SCAN, VASP also relaxed the states that are stable or nearly so in a larger supercell, of 184 atoms whose images lie 13.0 Å apart, and corrected them likewise. That changed their energies by −0.04 eV at +2 and +0.15 eV at 0. The results include those changes, while the structures are the first cell's. Any other charge takes the change of the nearest one that was repeated. Counting from the valence-band top, the first cell alone gave (+2/0) unsettled at 2.62 eV.", "The level (+2/+1) isn't settled: at a charge of +1, the search for a trapped electron found, as its lowest, one that has at most a quarter of its orbital on any one atom, and whose depth this method can't give. Such a carrier can still be a small polaron that one atom shares with its neighbours. By r²SCAN or r²SCAN+rVV10, with the self-interaction taken out, most that we examined had over two thirds of their orbital on seven atoms. Whatever that state's energy, the charges +2 and 0 cross 2.72 eV above the valence-band top and 0.42 eV below the conduction-band bottom.", "At a charge of +2, it has 4 Si at 2.18 Å, where C had 4 Si at 1.89 Å. At a charge of 0, it has 4 Si at 2.16 to 2.46 Å, where C had 4 Si at 1.89 Å.", "These further numbers aren't settled. A state at a charge of +1 isn't counted, since a carrier might trap itself more deeply. If it is counted, then by r²SCAN's own states, at +2, +1 and 0, (+2/+1) lies 0.48 eV below the conduction-band bottom, and (+1/0) lies 0.37 eV below the conduction-band bottom. A carrier in a wide orbital is counted from its band edge there, and moves with it from r²SCAN to HSE06. The energy of an electron in a wide orbital depends on the cell. At its one k-point, the perfect crystal's lowest empty level lies 0.39 eV above the conduction-band bottom. At a charge of +1 the search for a trapped electron found one that is bound by 0.71 eV, but only 24% of it lies on its leading atom. The distortion that traps the electron costs 0.88 eV, so that its light would peak at 1.54 eV.", "Whether a charge more negative than +1 is stable isn't known, since that turns on an energy that this method can't give.", "These numbers aren't settled, and are only for information. The charges that came out stable are +2 and 0. With the Fermi level at the valence-band top, the formation energy came out at 2.24 eV or less at a charge of +1 and 4.72 eV at 0. A bound isn't a run's energy, but that of the next charge with a weakly bound carrier added. Counted from the valence-band top, the runs put the level (+2/0) at 2.72 eV.", "With the Fermi level less than 0.36 eV above the valence-band top its energy is below zero, so it would form until it had pushed the Fermi level back.", "The supercell's shape and volume were held, and the strain around this S reaches its images, so the formation energies may be too high or too low.", "HSE06 often makes so wide a gap too narrow, by a few tenths of an eV or, in the widest, by over 2 eV, so levels may lie further from one edge or both than is given, and one just inside the true gap may be missed. The edges' error also passes into the formation energies of charged states, and of those with a shallow or localised carrier.", "The chemical potentials rest on energies at 0 K in r²SCAN, by our DFT code, of the elements, the host and any competing phases, each relaxed within its symmetry and searched for lower magnetic states in small cells. Those phases were picked from lists of known and predicted crystals by earlier calculations and learned potentials' estimates, so one may have been missed. Unmeasured cells that seem to be only the host with a little of the guest weren't counted."], "on HSE06": ["Our DFT code then relaxed the perfect cell and three of the defect's structures in HSE06, on the same lattice. The perfect cell's atoms hardly moved. The valence-band top and the gap of 3.14 eV are HSE06's by our DFT code for the crystal's own cell, whose atoms were relaxed likewise, but on a k-mesh and with its symmetry kept. That hardly changed the gap.", "At each structure's end our DFT code searched for a lower electronic state, with the net spin free. The atoms were held in that search, so it can miss a state that is lower only once they have moved. For the states that count it found none more than 0.03 eV lower.", "With r²SCAN, VASP also relaxed the states that are stable or nearly so in a larger supercell, of 184 atoms whose images lie 13.0 Å apart, and corrected them likewise. That changed their energies by −0.04 eV at +2 and +0.15 eV at 0. HSE06 wasn't run in that cell, and its energies at those charges are given the same changes. Any other charge takes the change of the nearest one that was repeated.", "As the Fermi level rises through the gap, the defect's charge seems to go from +2 to 0. (+2/0) isn't settled: at a charge of +1, the search for a trapped electron found, as its lowest, one that has at most a quarter of its orbital on any one atom, and whose depth this method can't give. Such a carrier can still be a small polaron that one atom shares with its neighbours. By r²SCAN or r²SCAN+rVV10, with the self-interaction taken out, most that we examined had over two thirds of their orbital on seven atoms. Whatever that state's energy, the charges +2 and 0 cross 2.68 eV above the valence-band top and 0.46 eV below the conduction-band bottom. The charge of 0 may not be stable at all, since the state at a charge of +1 may lie lower. No negative state was found to be stable in the gap.", "Counting from the valence-band top, the study from r²SCAN's energies, in the same gap, has (+2/0) unsettled at 2.72 eV. Not all of that study's levels are settled.", "At a charge of +2, it has 4 Si at 2.18 Å, where C had 4 Si at 1.89 Å. At a charge of 0, it has 4 Si at 2.16 to 2.48 Å, where C had 4 Si at 1.89 Å.", "The defect's own relaxation in HSE06 gained 0.00 eV at +2 and 0.01 eV at 0.", "These further numbers aren't settled. A state at a charge of +1 isn't counted, since a carrier is held only weakly or loosely, and a distortion that wasn't calculated might trap it. If it is counted, then by HSE06's own states, at +2, +1 and 0, (+2/+1) lies 0.58 eV below the conduction-band bottom, and (+1/0) lies 0.34 eV below the conduction-band bottom. The energy of an electron in a wide orbital depends on the cell. At its one k-point, the perfect crystal's lowest empty level lies 0.40 eV above the conduction-band bottom, and the electron gains up to 0.13 eV by exchange with itself.", "HSE06 often makes so wide a gap too narrow, by a few tenths of an eV or, in the widest, by over 2 eV, so levels may lie further from one edge or both than is given, and one just inside the true gap may be missed."], "on DD-RSH-CAM": ["Our DFT code then relaxed the perfect cell and three of the defect's structures in DD-RSH-CAM, on the same lattice. The perfect cell's atoms hardly moved. The valence-band top and the gap of 3.34 eV are DD-RSH-CAM's by our DFT code for the crystal's own cell, whose atoms were relaxed likewise, but on a k-mesh and with its symmetry kept. That hardly changed the gap. DD-RSH-CAM's share of exact exchange falls from 100% at short range to 15% at long range, which is the inverse of the crystal's electronic permittivity, and is half way between at 0.3 Å.", "At each structure's end our DFT code searched for a lower electronic state, with the net spin free. The atoms were held in that search, so it can miss a state that is lower only once they have moved. For the states that count it found none more than 0.03 eV lower.", "With r²SCAN, VASP also relaxed the states that are stable or nearly so in a larger supercell, of 184 atoms whose images lie 13.0 Å apart, and corrected them likewise. That changed their energies by −0.04 eV at +2 and +0.15 eV at 0. DD-RSH-CAM wasn't run in that cell, and its energies at those charges are given the same changes. Any other charge takes the change of the nearest one that was repeated.", "As the Fermi level rises through the gap, the defect's charge seems to go from +2 to 0. (+2/0) isn't settled: at a charge of +1, the search for a trapped electron found, as its lowest, one that has at most a quarter of its orbital on any one atom, and whose depth this method can't give. Such a carrier can still be a small polaron that one atom shares with its neighbours. By r²SCAN or r²SCAN+rVV10, with the self-interaction taken out, most that we examined had over two thirds of their orbital on seven atoms. Whatever that state's energy, the charges +2 and 0 cross 2.79 eV above the valence-band top and 0.55 eV below the conduction-band bottom. The charge of 0 may not be stable at all, since the state at a charge of +1 may lie lower. No negative state was found to be stable in the gap.", "Counting from the valence-band top, the study from r²SCAN's energies, in HSE06's gap of 3.1 eV, has (+2/0) unsettled at 2.72 eV. Not all of that study's levels are settled.", "At a charge of +2, it has 4 Si at 2.18 Å, where C had 4 Si at 1.89 Å. At a charge of 0, it has 4 Si at 2.16 to 2.46 Å, where C had 4 Si at 1.89 Å.", "The defect's own relaxation in DD-RSH-CAM gained 0.00 eV at +2 and 0.02 eV at 0.", "These further numbers aren't settled. A state at a charge of +1 isn't counted, since a carrier is held only weakly or loosely, and a distortion that wasn't calculated might trap it. If it is counted, then by DD-RSH-CAM's own states, at +2, +1 and 0, (+2/+1) lies 0.71 eV below the conduction-band bottom, and (+1/0) lies 0.40 eV below the conduction-band bottom. The energy of an electron in a wide orbital depends on the cell. At its one k-point, the perfect crystal's lowest empty level lies 0.41 eV above the conduction-band bottom, and the electron gains up to 0.27 eV by exchange with itself."]}, "run_times": ["HSE06 single point, with a search for lower states, in our DFT code (96 atoms): 147 s on 8 vCPUs (AMD EPYC).", "HSE06 relaxation, with a search for lower states, in our DFT code (96 atoms): 65 s on 8 vCPUs (AMD EPYC).", "HSE06 band edges of the host in our DFT code, 2 runs (8 atoms): 6 to 9 s each on 16 vCPUs (AMD EPYC).", "HSE06 relaxation of the host's own cell in our DFT code (8 atoms): 11 s on 8 vCPUs (AMD EPYC).", "HSE06 relaxation, with a search for lower states, in our DFT code, 3 runs (96 atoms): 11 to 14 s each on one H200.", "DD-RSH-CAM single point, with a search for lower states, in our DFT code (96 atoms): 237 s on 8 vCPUs (AMD EPYC).", "DD-RSH-CAM relaxation, with a search for lower states, in our DFT code (96 atoms): 75 s on 8 vCPUs (AMD EPYC).", "DD-RSH-CAM band edges of the host in our DFT code, 2 runs (8 atoms): 7 to 9 s each on 16 vCPUs (AMD EPYC).", "DD-RSH-CAM relaxation of the host's own cell in our DFT code (8 atoms): 19 s on 8 vCPUs (AMD EPYC).", "DD-RSH-CAM relaxation, with a search for lower states, in our DFT code, 3 runs (96 atoms): 22 to 34 s each on one H200.", "HSE06 single point of a reference in our DFT code, 2 runs (4 to 32 atoms): 16 to 67 s each on 8 vCPUs (AMD EPYC).", "r²SCAN single point, with a search for lower states, in our DFT code, 3 runs (96 atoms): 39 to 102 s each on 8 vCPUs (AMD EPYC, Intel Xeon).", "r²SCAN single point of a reference in our DFT code, 2 runs (4 to 32 atoms): 4 to 6 s each on 8 vCPUs (AMD EPYC)."]}